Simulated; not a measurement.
{"subject": "A step of wet etching: the Cd–Te bond of Cd(OH)(H₂O)₂–TeH, attacked in water by HBr, with 3 further water molecules", "context": "The cluster is a free molecule that stands for one site of CdTe, with no lattice to hold it. A metal starts with at most four neighbours here, fewer than it has in many solids, and so may react far more easily than its film. Its levels include its uptake of water, which is taken to be fast, so they aren't like for like with a nonmetal's. It can take up only the case's own few waters, which it shares with any second metal, so it may still have too few. The etchant is met in hydrobromic acid. Clusters and etchants are crossed systematically, so this needn't be a workable etch, and one step's rate isn't a film's etch rate.", "cluster_smiles": "[OH][Cd:1](<-[OH2])(<-[OH2])[TeH:2]", "etchant_smiles": "[BrH:3]", "numbered_atoms": "1 is the centre, 2 leaves it, and 3 or an atom like it attacks. Protons on N, O, S and halogens are free to move, so the names are of the starting forms.", "total_charge": 0, "method": {"search": "A learned potential (OrbMol-v2), with a correction for the solvent that we fitted to DFT, searched at random for the complexes, intermediates and saddles, with protons passing directly or by way of the other molecules. It kept only paths on which the named etchant breaks the named bond, though a water may bind the centre too, and which leave the cluster's other bonds whole. So an attack by another of the molecules, on another bond or on a capping group may be faster. Most of that search ran on a quicker network that we taught to copy the potential, which then refined the lowest. A second search tried more of the waters on each metal, and other ways of sharing them and their protons, at the minima and saddles of the likelier paths, and a third did so again at those that then seemed to decide the barrier. DFT converged those that seemed clearly lower, and ωB97M-V chose among them. B3LYP-D4 binds each of a metal's ligands about 10 kJ/mol more weakly than ωB97M-V. That, and its liking for H₃O⁺, were then allowed for in choosing those forms, the paths and the side wells. All structures are closed shells, so no path by way of radicals, or of the solid's own electrons and holes, was searched.", "structures_and_vibrations": "B3LYP-D4 in PySCF, in a C-PCM continuum of water with SMD's radii (but at least 2 Å for metals), then converged the lowest candidates, followed each saddle downhill to both its ends by relaxations in short steps, and gave the vibrations, by differences of its forces. Its basis is def2-SVP on H to F, and def2-TZVP on heavier atoms without the main groups' f functions, with diffuse functions on N, chalcogens and halogens. Every structure, vibration and energy here is from DFT or beyond. ", "energies": "Final energies are single points by PySCF, in the def2-TZVPD basis with density fitting, in SMD's continuum of water at 25 °C, with SMD18's radii for Br and I and at least 2 Å for each metal. Elements past Kr have def2's scalar-relativistic core potentials, and there is no other relativity, no spin–orbit coupling and no counterpoise correction. The second continuum is C-PCM, with 1.2 times the van der Waals radii (1.32 Å for H, and at least 2.4 Å for metals) and no surface tensions. The values in a vacuum are on the same structures. There most ions with two or more negative charges don't bind their last electrons, which only the basis holds in. CCSD(T) is a composite estimate of its basis limit in a vacuum, with ωB97M-V's solvation energy added: Hartree–Fock in quadruple zeta, MP2's correlation extrapolated from triple and quadruple zeta (both by PySCF), and Psi4's DLPNO-CCSD(T) less its local MP2 in triple zeta, with its normal cut-offs, but for a tight one on pairs and looser ones on triples. The bases are jun-cc-pV(n+d)Z for H, B to F and Al to Cl, cc-pwCVnZ for the d block, and aug-cc-pwCVnZ less its highest diffuse shell for the heavier p block, with core potentials from Cu on. The d block's outer cores and the heavier p block's d shells are correlated, and other cores are frozen. On 14 small reactions of ours, the local approximation was 0.014 eV (0.6% of their mean size) from canonical CCSD(T) on average, and at most 0.04 eV (3%), and bound every complex a little too weakly.", "charges_and_bond_orders": "Charges, Wiberg's bond orders (both in intrinsic atomic orbitals) and frontier levels are ωB97M-V's in SMD. Atoms are numbered by their lines in that point's own structure, and angles are in degrees.", "free_energies": "A free energy adds to each method's energy the zero-point and thermal terms of a rigid rotor and harmonic oscillator, with Grimme's free-rotor entropy for soft modes, at 1 mol/L. Each state is the lowest arrangement that was found for it, with no symmetry number or entropy of conformers, so values are for one bond. Changes of conformer and of hydrogen bonds, the moves of protons away from an intermediate's centre or within the reactants' and products' complexes, and a metal's uptake of water are all taken to be fast.", "barriers_and_rates": "The barrier is the largest rise in free energy along the path, from the separate reactants, their complex, or any intermediate that is reached before that rise's top. B3LYP-D4, with estimated thermal terms, judges which minima off the path are so reached. But where such a minimum seemed deep enough to raise the barrier, and its way in lay within about 30 kJ/mol of that top, ωB97M-V at 25 °C settles it for all methods. Every method's barrier is along the path that is lowest by ωB97M-V, which needn't be its own lowest. Rates are Eyring's, with no tunnelling or recrossing. The continuum is that of pure water at 25 °C at every temperature, which is a rough stand-in for a hot or concentrated bath, and its own entropy is counted in the energy. Bringing molecules together costs a gas's entropy here, so a barrier from the separate reactants probably grows too fast with temperature, by roughly 15 kJ/mol in 100 K, and these rates give no reliable activation energy."}, "known_errors": "These calculations missed their check against measurements, in every method. On 31 measured rates of molecules in water, ωB97M-V's barriers are 13 kJ/mol (17%) off on average, which is over a hundredfold in rate. It orders 49 of 53 clearly different pairs of molecules' rates rightly, but its differences are about as far off as the measured ones are large. Against 19 etch rates of Si, Ge and their compounds, each taken as one site's barrier, it's 27 kJ/mol (30%) off, and orders only 16 of 21 clear pairs rightly, so it doesn't predict selectivities. Its 22 activation energies are 30 kJ/mol (51%) too low on average. No molecule tested an oxidation, fluoride's attack on Si, or any bond of Si or Ge but Si–O, and nothing tested HfO₂, ZrO₂, a low-k film or any III–V compound but AlN. For metals, ωB97M-V's barriers are 15 kJ/mol (29%) too low on average for eight exchanges on dissolved Al and Ga. Against nine etch rates of metals' oxides they are 44 (54%) too low, and order only 8 of 14 clear pairs rightly. In our own tests, three new searches in place of the one, with an earlier and less thorough way of following them up, moved 102 barriers by 4 kJ/mol (6%) on average, 13 of them by over 10, and by at most 26. Converging and vibrating the structures again in a triple-zeta basis on every atom moved 21 smaller cases' barriers by 1.2 kJ/mol (1.4%) on average, and by at most 4. The forces leave out the grid's response. Adding it, on a finer grid, moved 34 structures' free energies by 0.3 kJ/mol on average (0.4% of a typical barrier), and by at most 3.", "separate_reactants": {"about": "The zero of every level is the cluster alone at 1 mol/L, and the etchant together with its waters at 1 mol/L, each in the continuum. That leaves out the coming together of Br⁻ and H₃O⁺ from a dilute bath, whose free energy is +25 kJ/mol by ωB97M-V at 1 mol/L, from three waters round each. Its metal has taken up no more water there, so the other levels include any that it then binds.", "cluster": {"centre": "Cd2", "centre's_charge": 1.39, "centre's_neighbours": [{"atoms": "Cd2–Te5", "group": "TeH, which leaves", "length_ang": 2.72, "bond_order": 0.5, "charge": -0.61}, {"atoms": "Cd2–O1", "group": "OH₂", "length_ang": 2.424, "bond_order": 0.06, "charge": -0.82, "hydrogen_bonds_accepted": 0, "angle_from_the_leaving_atom": 108}, {"atoms": "Cd2–O3", "group": "OH₂", "length_ang": 2.43, "bond_order": 0.06, "charge": -0.82, "hydrogen_bonds_accepted": 0, "angle_from_the_leaving_atom": 108}, {"atoms": "Cd2–O4", "group": "OH", "length_ang": 2.118, "bond_order": 0.23, "charge": -1.2, "hydrogen_bonds_accepted": 0, "angle_from_the_leaving_atom": 150}], "highest_filled_eV": -8.084, "lowest_empty_eV": 0.487, "imaginary_modes_counted_as_real_per_cm": ["129i", "20i"]}, "etchant_with_its_waters": {"molecules": "Br⁻ + H₃O⁺ + 2 H₂O", "highest_filled_eV": -9.061}}, "mechanism": "binding first: the metal takes a new group, beside its waters or in place of one, and the bond breaks afterwards", "lowest_path_found": [{"point": "the reactants' complex", "molecules": "CdTeH₉O₄⁺ + Br⁻ + 2 H₂O", "free_energy_at_25_C_kJ_per_mol": {"ωB97M-V": -74.6, "PBE0-D3(BJ)": -69.1, "r²SCAN-D4": -69.0, "LC-ωPBE-D3(BJ)": -68.9, "ωB97M-V in C-PCM": -91.6}, "energy_without_thermal_terms_by_ωB97M-V_kJ_per_mol": -147.7, "centre": "Cd2", "centre's_charge": 1.42, "centre's_neighbours": [{"atoms": "Cd2–Te5", "group": "TeH, which leaves", "length_ang": 2.739, "bond_order": 0.49, "charge": -0.63}, {"atoms": "Cd2–O1", "group": "OH₂", "length_ang": 2.437, "bond_order": 0.07, "charge": -0.83, "hydrogen_bonds_accepted": 0, "angle_from_the_leaving_atom": 102}, {"atoms": "Cd2–O3", "group": "OH₂", "length_ang": 2.336, "bond_order": 0.09, "charge": -0.83, "hydrogen_bonds_accepted": 0, "angle_from_the_leaving_atom": 128}, {"atoms": "Cd2–O4", "group": "OH₂", "length_ang": 2.445, "bond_order": 0.07, "charge": -0.82, "hydrogen_bonds_accepted": 0, "angle_from_the_leaving_atom": 102}, {"atoms": "Cd2–O8", "group": "OH₂", "length_ang": 2.329, "bond_order": 0.1, "charge": -0.83, "hydrogen_bonds_accepted": 0, "angle_from_the_leaving_atom": 130}]}, {"point": "saddle 1", "what": "Between the two ends of its descents, Cd2–Br6 forms.", "unstable_mode_per_cm": "34i", "that_mode_mostly_changes": ["Cd2–Br6"], "free_energy_at_25_C_kJ_per_mol": {"ωB97M-V": -61.6, "PBE0-D3(BJ)": -59.7, "r²SCAN-D4": -56.9, "LC-ωPBE-D3(BJ)": -55.6, "ωB97M-V in C-PCM": -78.1}, "energy_without_thermal_terms_by_ωB97M-V_kJ_per_mol": -139.5, "centre": "Cd2", "centre's_charge": 1.39, "centre's_neighbours": [{"atoms": "Cd2–Te5", "group": "TeH, which leaves", "length_ang": 2.716, "bond_order": 0.54, "charge": -0.59}, {"atoms": "Cd2–O1", "group": "OH₂", "length_ang": 2.306, "bond_order": 0.1, "charge": -0.84, "hydrogen_bonds_accepted": 0, "angle_from_the_leaving_atom": 130}, {"atoms": "Cd2–O3", "group": "OH₂", "length_ang": 2.307, "bond_order": 0.1, "charge": -0.84, "hydrogen_bonds_accepted": 0, "angle_from_the_leaving_atom": 126}, {"atoms": "Cd2–O4", "group": "OH₂", "length_ang": 2.357, "bond_order": 0.08, "charge": -0.84, "hydrogen_bonds_accepted": 0, "angle_from_the_leaving_atom": 115}, {"atoms": "Cd2–Br6", "group": "Br", "length_ang": 3.718, "bond_order": 0, "charge": -0.82, "hydrogen_bonds_accepted": 2, "angle_from_the_leaving_atom": 95}]}, {"point": "intermediate 1", "what": "an intermediate with the bond whole, and a new group other than water on the metal", "molecules": "CdTeH₅O₂Br + 4 H₂O", "free_energy_at_25_C_kJ_per_mol": {"ωB97M-V": -91.4, "PBE0-D3(BJ)": -93.2, "r²SCAN-D4": -86.3, "LC-ωPBE-D3(BJ)": -87.8, "ωB97M-V in C-PCM": -102.5}, "energy_without_thermal_terms_by_ωB97M-V_kJ_per_mol": -168.4, "centre": "Cd2", "centre's_charge": 1.35, "centre's_neighbours": [{"atoms": "Cd2–Te5", "group": "TeH, which leaves", "length_ang": 2.747, "bond_order": 0.46, "charge": -0.59}, {"atoms": "Cd2–O1", "group": "OH₂", "length_ang": 2.353, "bond_order": 0.09, "charge": -0.85, "hydrogen_bonds_accepted": 0, "angle_from_the_leaving_atom": 110}, {"atoms": "Cd2–O4", "group": "OH₂", "length_ang": 2.349, "bond_order": 0.08, "charge": -0.85, "hydrogen_bonds_accepted": 0, "angle_from_the_leaving_atom": 107}, {"atoms": "Cd2–Br6", "group": "Br", "length_ang": 2.631, "bond_order": 0.25, "charge": -0.77, "hydrogen_bonds_accepted": 1, "angle_from_the_leaving_atom": 136}]}, {"point": "saddle 2", "what": "Between the two ends of its descents, Cd2–O8 forms and Cd2–Te5 breaks.", "unstable_mode_per_cm": "44i", "that_mode_mostly_changes": ["Cd2–Te5"], "free_energy_at_25_C_kJ_per_mol": {"ωB97M-V": -42.6, "PBE0-D3(BJ)": -32.1, "r²SCAN-D4": -32.9, "LC-ωPBE-D3(BJ)": -37.6, "ωB97M-V in C-PCM": -52.1}, "energy_without_thermal_terms_by_ωB97M-V_kJ_per_mol": -111.2, "centre": "Cd2", "centre's_charge": 1.5, "centre's_neighbours": [{"atoms": "Cd2–Te5", "group": "TeH, which leaves", "length_ang": 3.818, "bond_order": 0.05, "charge": -0.76}, {"atoms": "Cd2–O1", "group": "OH₂", "length_ang": 2.349, "bond_order": 0.11, "charge": -0.82, "hydrogen_bonds_accepted": 0, "angle_from_the_leaving_atom": 66}, {"atoms": "Cd2–O3", "group": "OH₂", "length_ang": 2.334, "bond_order": 0.11, "charge": -0.84, "hydrogen_bonds_accepted": 0, "angle_from_the_leaving_atom": 85}, {"atoms": "Cd2–O4", "group": "OH₂", "length_ang": 2.342, "bond_order": 0.1, "charge": -0.82, "hydrogen_bonds_accepted": 0, "angle_from_the_leaving_atom": 81}, {"atoms": "Cd2–Br6", "group": "Br", "length_ang": 2.609, "bond_order": 0.28, "charge": -0.81, "hydrogen_bonds_accepted": 0, "angle_from_the_leaving_atom": 167}, {"atoms": "Cd2–O8", "group": "OH₂", "length_ang": 2.375, "bond_order": 0.09, "charge": -0.8, "hydrogen_bonds_accepted": 0, "angle_from_the_leaving_atom": 68}], "other_imaginary_modes_counted_as_real_per_cm": ["23i"]}, {"point": "the products' complex", "molecules": "CdH₁₀O₅Br⁺ + TeH⁻ + H₂O", "free_energy_at_25_C_kJ_per_mol": {"ωB97M-V": -51.2, "PBE0-D3(BJ)": -36.0, "r²SCAN-D4": -41.1, "LC-ωPBE-D3(BJ)": -45.7, "ωB97M-V in C-PCM": -61.4}, "energy_without_thermal_terms_by_ωB97M-V_kJ_per_mol": -112.4, "centre": "Cd2", "centre's_charge": 1.52, "centre's_neighbours": [{"atoms": "Cd2–Te5", "group": "TeH, which leaves", "length_ang": 4.701, "bond_order": 0, "charge": -0.77}, {"atoms": "Cd2–O1", "group": "OH₂", "length_ang": 2.385, "bond_order": 0.09, "charge": -0.82, "hydrogen_bonds_accepted": 0}, {"atoms": "Cd2–O3", "group": "OH₂", "length_ang": 2.38, "bond_order": 0.09, "charge": -0.81, "hydrogen_bonds_accepted": 0}, {"atoms": "Cd2–O4", "group": "OH₂", "length_ang": 2.38, "bond_order": 0.09, "charge": -0.82, "hydrogen_bonds_accepted": 0}, {"atoms": "Cd2–Br6", "group": "Br", "length_ang": 2.629, "bond_order": 0.28, "charge": -0.8, "hydrogen_bonds_accepted": 0}, {"atoms": "Cd2–O7", "group": "OH₂", "length_ang": 2.403, "bond_order": 0.08, "charge": -0.81, "hydrogen_bonds_accepted": 0}, {"atoms": "Cd2–O9", "group": "OH₂", "length_ang": 2.383, "bond_order": 0.09, "charge": -0.81, "hydrogen_bonds_accepted": 0}]}], "barrier": {"at_25_C_kJ_per_mol": {"ωB97M-V": 48.8, "PBE0-D3(BJ)": 61.1, "r²SCAN-D4": 53.4, "LC-ωPBE-D3(BJ)": 50.2, "ωB97M-V in C-PCM": 50.3}, "range_over_the_methods_kJ_per_mol": 12.3, "that_range_as_percent_of_ωB97M-V's_barrier": 25, "by_ωB97M-V_it_runs": "from intermediate 1 to saddle 2", "its_parts_by_ωB97M-V_kJ_per_mol": {"energy_in_a_vacuum": 103.8, "the_continuum": -46.6, "zero_point_energy": -5.8, "thermal_enthalpy": 1.2, "minus_T_times_entropy": -3.8}, "the_same_rise_by_the_structures'_B3LYP-D4_kJ_per_mol": 63.1}, "rates": [{"celsius": 25, "barrier_by_ωB97M-V_kJ_per_mol": 48.8, "log10_of_the_rate_per_second_with_1_mol_per_L_of_etchant_with_its_parts_together": {"ωB97M-V": 4.2, "PBE0-D3(BJ)": 2.1, "r²SCAN-D4": 3.4, "LC-ωPBE-D3(BJ)": 4.0, "ωB97M-V in C-PCM": 4.0}}, {"celsius": 80, "barrier_by_ωB97M-V_kJ_per_mol": 48.3, "log10_of_the_rate_per_second_with_1_mol_per_L_of_etchant_with_its_parts_together": {"ωB97M-V": 5.7, "PBE0-D3(BJ)": 3.9, "r²SCAN-D4": 5.1, "LC-ωPBE-D3(BJ)": 5.5, "ωB97M-V in C-PCM": 5.5}}], "net_reaction": {"about": "That bond's reaction with the neutral reagent, between separate molecules in the continuum with no explicit water, each at 1 mol/L but for water, which is pure. Against eight measured equilibria, ωB97M-V's net reactions are 28 kJ/mol (109%) too favourable for the four in which HF replaces a borate's OH, and 6 (47%) off on average for the rest.", "smiles": "Br + [OH][Cd](<-[OH2])(<-[OH2])[TeH] >> [OH][Cd](<-[OH2])(<-[OH2])[Br] + [TeH2]", "free_energy_at_25_C_kJ_per_mol": {"ωB97M-V": -34.5, "PBE0-D3(BJ)": -28.5, "r²SCAN-D4": -31.4, "LC-ωPBE-D3(BJ)": -32.7, "CCSD(T)": -32.7, "ωB97M-V in C-PCM": -28.5}, "energy_without_thermal_terms_by_ωB97M-V_kJ_per_mol": -32.8}, "starts_in_the_search": 11638, "doubts": ["Some of these results are doubtful; see the notes after them."], "series": ["Cd(OH)(H₂O)₂ bound to a chalcogen, in which what changes is the group that leaves", "Cd(OH)(H₂O)₂–TeH with each etchant"], "structures_ang": {"the separate cluster": ["O 1.223 1.472 0.033", "Cd -0.335 -0.286 0.630", "O -0.060 -0.967 -1.686", "O 1.153 -1.605 1.361", "Te -2.796 0.845 0.886", "H 2.083 1.330 0.463", "H -0.925 -1.140 -2.092", "H 0.412 -1.815 -1.740", "H 0.912 2.325 0.378", "H 0.838 -2.005 2.184", "H -2.505 1.846 -0.415"], "the reactants' complex": ["O 1.569 1.981 -0.738", "Cd 1.424 0.112 0.819", "O 0.996 -1.076 -1.147", "O 0.441 -1.903 1.796", "Te 3.782 0.337 2.194", "Br -2.800 -1.497 1.258", "O -1.103 2.013 -1.304", "O -0.658 1.068 1.241", "O -1.629 -0.637 -1.699", "H 0.662 2.090 -1.110", "H 1.115 -2.026 -0.994", "H -2.062 -1.077 -2.448", "H 0.044 -0.969 -1.403", "H -0.539 -1.886 1.685", "H 3.535 -1.115 2.976", "H 0.586 -1.907 2.755", "H -1.723 2.668 -1.657", "H 2.132 1.737 -1.489", "H -1.338 0.364 1.343", "H -0.924 1.549 0.421", "H -2.099 -0.952 -0.890", "H -1.411 1.127 -1.610"], "saddle 1": ["O 1.521 -0.809 -0.934", "Cd -0.328 0.215 -1.856", "O -1.241 1.003 0.111", "O -1.416 -1.843 -1.484", "Te -0.662 1.280 -4.333", "Br 2.727 2.188 -1.085", "O 0.977 -1.067 1.740", "O -1.649 -1.518 1.197", "O 0.953 1.669 1.600", "H 2.154 -0.053 -0.932", "H -1.575 0.203 0.577", "H -0.515 1.342 0.692", "H -1.612 -1.868 -0.514", "H -2.278 -1.876 -1.928", "H -0.685 2.829 -3.719", "H 1.576 1.942 0.883", "H 1.598 -1.484 2.357", "H 1.362 -1.005 0.024", "H -0.731 -1.499 1.560", "H -2.214 -1.919 1.874", "H 1.000 2.362 2.277", "H 1.039 -0.094 1.894"], "intermediate 1": ["O -1.583 0.424 -0.683", "Cd 0.483 1.420 -1.208", "O -1.444 1.461 1.894", "O 1.795 -0.143 -0.045", "Te 0.725 3.822 0.102", "Br 0.701 0.569 -3.688", "O -0.933 -2.183 -0.154", "O 1.340 -2.210 -1.831", "O 0.146 -0.780 2.045", "H 1.208 -1.629 -2.607", "H -2.106 1.784 2.526", "H -0.910 2.243 1.638", "H 1.288 -0.374 0.773", "H 1.790 -0.965 -0.586", "H -0.556 4.483 -0.735", "H 0.450 -1.014 2.934", "H -1.420 -0.548 -0.567", "H -0.161 -2.315 -0.744", "H -0.431 0.014 2.147", "H 1.910 -2.934 -2.134", "H -0.546 -1.884 0.696", "H -1.748 0.757 0.228"], "saddle 2": ["O 1.768 -0.434 1.310", "Cd 1.106 0.295 -0.824", "O -0.290 1.868 0.187", "O -0.548 0.268 -2.482", "Te -1.224 -2.307 0.720", "Br 3.115 1.671 -1.759", "O -2.588 0.620 -0.705", "O 1.625 -1.902 -1.563", "O 0.522 1.528 2.814", "H 1.175 -1.210 1.396", "H -0.143 1.813 1.159", "H -1.213 1.573 0.020", "H -0.598 -0.610 -2.892", "H -1.406 0.386 -2.005", "H -1.212 -3.181 -0.704", "H 1.036 -2.447 -1.005", "H -2.463 -0.250 -0.254", "H -3.545 0.758 -0.777", "H 2.526 -2.154 -1.301", "H 1.402 0.227 1.945", "H -0.087 1.242 3.514", "H 1.043 2.247 3.206"], "the products' complex": ["O -1.351 0.932 0.512", "Cd -0.293 -0.494 -1.080", "O -1.257 -2.322 0.100", "O 1.158 1.314 -1.614", "Te -0.741 -1.413 3.508", "Br -1.977 -0.353 -3.093", "O 1.243 -1.977 -2.182", "O 0.553 2.940 0.527", "O 1.318 -0.775 0.654", "H -0.741 1.698 0.627", "H -1.205 -2.115 1.067", "H -2.206 -2.414 -0.087", "H 0.921 1.742 -2.451", "H 1.013 1.998 -0.917", "H -1.686 -0.035 3.529", "H 1.617 -2.611 -1.548", "H 0.809 -2.526 -2.856", "H -1.317 0.450 1.359", "H 1.187 2.941 1.262", "H 0.295 3.868 0.410", "H 1.839 0.035 0.772", "H 0.819 -0.882 1.501"]}, "notes_on_the_results": {"doubts": ["For the separate cluster: a further imaginary mode of 129i cm⁻¹ remained, though it was pushed along that mode and relaxed again."]}, "run_times": ["search by a learned potential (OrbMol-v2) plus a model of solvation, 7 runs (11 to 22 atoms): 84 to 1,260 s each on 16 vCPUs (AMD EPYC, Intel Xeon).", "convergence of saddles, with the descents to their ends, by B3LYP-D4 in C-PCM water, in PySCF, 3 runs (22 atoms): 548 to 803 s each on 8 vCPUs (AMD EPYC, Intel Xeon).", "relaxation of the lowest candidates by B3LYP-D4 in C-PCM water, in PySCF, 5 runs (22 atoms): 267 to 504 s each on 8 vCPUs (AMD EPYC, Intel Xeon).", "vibrations by B3LYP-D4 in C-PCM water, in PySCF, 7 runs (22 atoms): 590 to 794 s each on 16 vCPUs (AMD EPYC).", "def2-TZVPD single points in PySCF, in four functionals in SMD water, and in ωB97M-V also in C-PCM and a vacuum, 13 runs (2 to 22 atoms): 14 to 1,088 s each on 4 vCPUs (AMD EPYC, Intel Xeon).", "relaxation of the lowest candidates by B3LYP-D4 in C-PCM water, in PySCF, 6 runs (2 to 11 atoms): 14 to 269 s each on 4 vCPUs (AMD EPYC).", "vibrations by B3LYP-D4 in C-PCM water, in PySCF, 5 runs (2 to 11 atoms): 7 to 268 s each on 4 vCPUs (AMD EPYC, Intel Xeon).", "search by a learned potential (OrbMol-v2) plus a model of solvation, 3 runs (2 to 10 atoms): 13 to 234 s each on 4 vCPUs (AMD EPYC)."]}